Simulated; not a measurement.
{"series": "recombinative desorption, as the site changes (reaction: H* + H* → H₂(g); crystal: Si₀.₇₅Ge₀.₂₅; face: (001)-2×1; cover of the other sites: H)", "what_changes": "the site", "about": "These values are gathered from the members' own records, and the series may have further members that aren't given here. A pair of members is compared in the methods that have both. The methods disagree on it if two put it in opposite orders, each by more than any stated margin, and it's otherwise too close to tell if one is within that margin. Signs are counted likewise. A percentage is null where the mean size is within the margin. Agreement between methods doesn't show that they're right.", "quantities": [{"quantity": "the barrier from the lowest earlier minimum on the surface to the saddle, in eV", "methods_and_checks": [{"for": ["at neighbouring atoms of two dimers in one row (Si–H and Si–H)"], "about": "Plane-wave PAW DFT on slabs in the DFT code, with no zero-point terms. A learned potential proposed the structures, r²SCAN+rVV10 converged them, and any other method is a single point on those. This sort of step missed our check against measurements. Against 6 measured barriers to the desorption of H₂ from Si, Ge and diamond, and of HCl and HBr from Ge, with zero-point terms added and the lowest of our mechanisms for each, r²SCAN+rVV10 was off by 0.33 eV on average (15% of their mean size), and too high in 4. On the same structures the error was 0.34 eV (15%) in HSE06-D3(BJ), 0.43 eV (19%) in rev-vdW-DF2, 0.49 eV (21%) in RPBE. Of 8 differences over 0.3 eV between those cases, r²SCAN+rVV10 had the right sign in 8, and was off by 0.63 eV (39%) on average. Most of the references rest on desorption peaks with an assumed prefactor, and are uncertain by about 15%. The largest misses, on diamond, are each for one mechanism. RPBE has no dispersion term, so can put a state that dispersion binds, as it does a large adsorbed molecule, far too high. The methods' agreement is therefore also counted without it."}, {"for": ["at the two atoms of one dimer (Si–H and Si–H)"], "about": "Plane-wave PAW DFT on slabs in the DFT code, with no zero-point terms. A learned potential proposed the structures, r²SCAN+rVV10 converged them, and any other method is a single point on those. This sort of step missed our check against measurements. Against 6 measured barriers to the desorption of H₂ from Si, Ge and diamond, and of HCl and HBr from Ge, with zero-point terms added and the lowest of our mechanisms for each, r²SCAN+rVV10 was off by 0.33 eV on average (15% of their mean size), and too high in 4. On the same structures the error was 0.34 eV (15%) in HSE06-D3(BJ), 0.43 eV (19%) in rev-vdW-DF2, 0.49 eV (21%) in RPBE. Of 8 differences over 0.3 eV between those cases, r²SCAN+rVV10 had the right sign in 8, and was off by 0.63 eV (39%) on average. Most of the references rest on desorption peaks with an assumed prefactor, and are uncertain by about 15%. The largest misses, on diamond, are each for one mechanism. RPBE has no dispersion term, so can put a state that dispersion binds, as it does a large adsorbed molecule, far too high. The methods' agreement is therefore also counted without it. A value “on a cluster” is a hybrid's on the slab, corrected to the named method on a cluster that is cut from it, and so isn't independent of that hybrid's."}], "members": [{"member": "at neighbouring atoms of two dimers in one row (Si–H and Si–H)", "r²SCAN+rVV10": 2.35, "HSE06-D3(BJ)": 2.32, "rev-vdW-DF2": 2.09, "RPBE": 2.13, "ωB97M-V": 2.84}, {"member": "at the two atoms of one dimer (Si–H and Si–H)", "r²SCAN+rVV10": 2.68, "CCSD(T) on a cluster": 2.92, "HSE06-D3(BJ)": 2.64, "rev-vdW-DF2": 2.5, "RPBE": 2.52, "ωB97M-V": 2.91}], "agreement": {"margin": 0.03, "all methods but RPBE and CCSD(T) on a cluster": {"on_each_member's_sign": {"agree": 2, "disagree": 0}, "on_each_pair's_order": {"agree": 1, "disagree": 0}}, "all methods": {"on_each_member's_sign": {"agree": 2, "disagree": 0}, "on_each_pair's_order": {"agree": 1, "disagree": 0}}, "HSE06-D3(BJ) against r²SCAN+rVV10": {"on_each_member's_sign": {"agree": 2, "disagree": 0}, "on_each_pair's_order": {"agree": 1, "disagree": 0}, "mean_difference": -0.035, "mean_absolute_difference_as_percent_of_the_mean_size": 1.4, "mean_absolute_difference_in_changes_between_members_as_percent_of_their_mean_size": 3.0}, "rev-vdW-DF2 against r²SCAN+rVV10": {"on_each_member's_sign": {"agree": 2, "disagree": 0}, "on_each_pair's_order": {"agree": 1, "disagree": 0}, "mean_difference": -0.22, "mean_absolute_difference_as_percent_of_the_mean_size": 8.7, "mean_absolute_difference_in_changes_between_members_as_percent_of_their_mean_size": 24.2}, "ωB97M-V against r²SCAN+rVV10": {"on_each_member's_sign": {"agree": 2, "disagree": 0}, "on_each_pair's_order": {"agree": 1, "disagree": 0}, "mean_difference": 0.36, "mean_absolute_difference_as_percent_of_the_mean_size": 14.3, "mean_absolute_difference_in_changes_between_members_as_percent_of_their_mean_size": 78.8}, "RPBE against r²SCAN+rVV10": {"on_each_member's_sign": {"agree": 2, "disagree": 0}, "on_each_pair's_order": {"agree": 1, "disagree": 0}, "mean_difference": -0.19, "mean_absolute_difference_as_percent_of_the_mean_size": 7.6, "mean_absolute_difference_in_changes_between_members_as_percent_of_their_mean_size": 18.2}}}, {"quantity": "the largest rise on the whole way from the reactants to the products, any desorption included, in eV", "methods_and_checks": [{"for": ["at neighbouring atoms of two dimers in one row (Si–H and Si–H)"], "about": "Plane-wave PAW DFT on slabs in the DFT code, with no zero-point terms. A learned potential proposed the structures, r²SCAN+rVV10 converged them, and any other method is a single point on those. This sort of step missed our check against measurements. Against 6 measured barriers to the desorption of H₂ from Si, Ge and diamond, and of HCl and HBr from Ge, with zero-point terms added and the lowest of our mechanisms for each, r²SCAN+rVV10 was off by 0.33 eV on average (15% of their mean size), and too high in 4. On the same structures the error was 0.34 eV (15%) in HSE06-D3(BJ), 0.43 eV (19%) in rev-vdW-DF2, 0.49 eV (21%) in RPBE. Of 8 differences over 0.3 eV between those cases, r²SCAN+rVV10 had the right sign in 8, and was off by 0.63 eV (39%) on average. Most of the references rest on desorption peaks with an assumed prefactor, and are uncertain by about 15%. The largest misses, on diamond, are each for one mechanism. RPBE has no dispersion term, so can put a state that dispersion binds, as it does a large adsorbed molecule, far too high. The methods' agreement is therefore also counted without it."}, {"for": ["at the two atoms of one dimer (Si–H and Si–H)"], "about": "Plane-wave PAW DFT on slabs in the DFT code, with no zero-point terms. A learned potential proposed the structures, r²SCAN+rVV10 converged them, and any other method is a single point on those. This sort of step missed our check against measurements. Against 6 measured barriers to the desorption of H₂ from Si, Ge and diamond, and of HCl and HBr from Ge, with zero-point terms added and the lowest of our mechanisms for each, r²SCAN+rVV10 was off by 0.33 eV on average (15% of their mean size), and too high in 4. On the same structures the error was 0.34 eV (15%) in HSE06-D3(BJ), 0.43 eV (19%) in rev-vdW-DF2, 0.49 eV (21%) in RPBE. Of 8 differences over 0.3 eV between those cases, r²SCAN+rVV10 had the right sign in 8, and was off by 0.63 eV (39%) on average. Most of the references rest on desorption peaks with an assumed prefactor, and are uncertain by about 15%. The largest misses, on diamond, are each for one mechanism. RPBE has no dispersion term, so can put a state that dispersion binds, as it does a large adsorbed molecule, far too high. The methods' agreement is therefore also counted without it. A value “on a cluster” is a hybrid's on the slab, corrected to the named method on a cluster that is cut from it, and so isn't independent of that hybrid's."}], "members": [{"member": "at neighbouring atoms of two dimers in one row (Si–H and Si–H)", "r²SCAN+rVV10": 2.35, "HSE06-D3(BJ)": 2.35, "rev-vdW-DF2": 2.25, "RPBE": 2.14, "ωB97M-V": 2.84}, {"member": "at the two atoms of one dimer (Si–H and Si–H)", "r²SCAN+rVV10": 2.68, "CCSD(T) on a cluster": 2.92, "HSE06-D3(BJ)": 2.64, "rev-vdW-DF2": 2.5, "RPBE": 2.52, "ωB97M-V": 2.91}], "agreement": {"margin": 0.03, "all methods but RPBE and CCSD(T) on a cluster": {"on_each_member's_sign": {"agree": 2, "disagree": 0}, "on_each_pair's_order": {"agree": 1, "disagree": 0}}, "all methods": {"on_each_member's_sign": {"agree": 2, "disagree": 0}, "on_each_pair's_order": {"agree": 1, "disagree": 0}}, "HSE06-D3(BJ) against r²SCAN+rVV10": {"on_each_member's_sign": {"agree": 2, "disagree": 0}, "on_each_pair's_order": {"agree": 1, "disagree": 0}, "mean_difference": -0.02, "mean_absolute_difference_as_percent_of_the_mean_size": 0.8, "mean_absolute_difference_in_changes_between_members_as_percent_of_their_mean_size": 12.1}, "rev-vdW-DF2 against r²SCAN+rVV10": {"on_each_member's_sign": {"agree": 2, "disagree": 0}, "on_each_pair's_order": {"agree": 1, "disagree": 0}, "mean_difference": -0.14, "mean_absolute_difference_as_percent_of_the_mean_size": 5.6, "mean_absolute_difference_in_changes_between_members_as_percent_of_their_mean_size": 24.2}, "ωB97M-V against r²SCAN+rVV10": {"on_each_member's_sign": {"agree": 2, "disagree": 0}, "on_each_pair's_order": {"agree": 1, "disagree": 0}, "mean_difference": 0.36, "mean_absolute_difference_as_percent_of_the_mean_size": 14.3, "mean_absolute_difference_in_changes_between_members_as_percent_of_their_mean_size": 78.8}, "RPBE against r²SCAN+rVV10": {"on_each_member's_sign": {"agree": 2, "disagree": 0}, "on_each_pair's_order": {"agree": 1, "disagree": 0}, "mean_difference": -0.185, "mean_absolute_difference_as_percent_of_the_mean_size": 7.4, "mean_absolute_difference_in_changes_between_members_as_percent_of_their_mean_size": 15.2}}}, {"quantity": "the reaction energy, in eV", "methods_and_checks": [{"for": ["at neighbouring atoms of two dimers in one row (Si–H and Si–H)"], "about": "Plane-wave PAW DFT on slabs in the DFT code, with no zero-point terms. A learned potential proposed the structures, r²SCAN+rVV10 converged them, and any other method is a single point on those. This sort of step missed our check against measurements. Against 6 measured barriers to the desorption of H₂ from Si, Ge and diamond, and of HCl and HBr from Ge, with zero-point terms added and the lowest of our mechanisms for each, r²SCAN+rVV10 was off by 0.33 eV on average (15% of their mean size), and too high in 4. On the same structures the error was 0.34 eV (15%) in HSE06-D3(BJ), 0.43 eV (19%) in rev-vdW-DF2, 0.49 eV (21%) in RPBE. Of 8 differences over 0.3 eV between those cases, r²SCAN+rVV10 had the right sign in 8, and was off by 0.63 eV (39%) on average. Most of the references rest on desorption peaks with an assumed prefactor, and are uncertain by about 15%. The largest misses, on diamond, are each for one mechanism. RPBE has no dispersion term, so can put a state that dispersion binds, as it does a large adsorbed molecule, far too high. The methods' agreement is therefore also counted without it."}, {"for": ["at the two atoms of one dimer (Si–H and Si–H)"], "about": "Plane-wave PAW DFT on slabs in the DFT code, with no zero-point terms. A learned potential proposed the structures, r²SCAN+rVV10 converged them, and any other method is a single point on those. This sort of step missed our check against measurements. Against 6 measured barriers to the desorption of H₂ from Si, Ge and diamond, and of HCl and HBr from Ge, with zero-point terms added and the lowest of our mechanisms for each, r²SCAN+rVV10 was off by 0.33 eV on average (15% of their mean size), and too high in 4. On the same structures the error was 0.34 eV (15%) in HSE06-D3(BJ), 0.43 eV (19%) in rev-vdW-DF2, 0.49 eV (21%) in RPBE. Of 8 differences over 0.3 eV between those cases, r²SCAN+rVV10 had the right sign in 8, and was off by 0.63 eV (39%) on average. Most of the references rest on desorption peaks with an assumed prefactor, and are uncertain by about 15%. The largest misses, on diamond, are each for one mechanism. RPBE has no dispersion term, so can put a state that dispersion binds, as it does a large adsorbed molecule, far too high. The methods' agreement is therefore also counted without it. A value “on a cluster” is a hybrid's on the slab, corrected to the named method on a cluster that is cut from it, and so isn't independent of that hybrid's."}], "members": [{"member": "at neighbouring atoms of two dimers in one row (Si–H and Si–H)", "r²SCAN+rVV10": 2.33, "HSE06-D3(BJ)": 2.35, "rev-vdW-DF2": 2.25, "RPBE": 2.1, "ωB97M-V": 2.73}, {"member": "at the two atoms of one dimer (Si–H and Si–H)", "r²SCAN+rVV10": 2.18, "CCSD(T) on a cluster": 2.23, "HSE06-D3(BJ)": 2.15, "rev-vdW-DF2": 1.91, "RPBE": 1.8, "ωB97M-V": 2.35}], "agreement": {"margin": 0.03, "all methods but RPBE and CCSD(T) on a cluster": {"on_each_member's_sign": {"agree": 2, "disagree": 0}, "on_each_pair's_order": {"agree": 1, "disagree": 0}}, "all methods": {"on_each_member's_sign": {"agree": 2, "disagree": 0}, "on_each_pair's_order": {"agree": 1, "disagree": 0}}, "HSE06-D3(BJ) against r²SCAN+rVV10": {"on_each_member's_sign": {"agree": 2, "disagree": 0}, "on_each_pair's_order": {"agree": 1, "disagree": 0}, "mean_difference": -0.005, "mean_absolute_difference_as_percent_of_the_mean_size": 1.1, "mean_absolute_difference_in_changes_between_members_as_percent_of_their_mean_size": 33.3}, "rev-vdW-DF2 against r²SCAN+rVV10": {"on_each_member's_sign": {"agree": 2, "disagree": 0}, "on_each_pair's_order": {"agree": 1, "disagree": 0}, "mean_difference": -0.175, "mean_absolute_difference_as_percent_of_the_mean_size": 7.8, "mean_absolute_difference_in_changes_between_members_as_percent_of_their_mean_size": 126.7}, "ωB97M-V against r²SCAN+rVV10": {"on_each_member's_sign": {"agree": 2, "disagree": 0}, "on_each_pair's_order": {"agree": 1, "disagree": 0}, "mean_difference": 0.285, "mean_absolute_difference_as_percent_of_the_mean_size": 12.6, "mean_absolute_difference_in_changes_between_members_as_percent_of_their_mean_size": 153.3}, "RPBE against r²SCAN+rVV10": {"on_each_member's_sign": {"agree": 2, "disagree": 0}, "on_each_pair's_order": {"agree": 1, "disagree": 0}, "mean_difference": -0.305, "mean_absolute_difference_as_percent_of_the_mean_size": 13.5, "mean_absolute_difference_in_changes_between_members_as_percent_of_their_mean_size": 100.0}}}]}